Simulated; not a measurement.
{"formula": "CuInZrSeS2", "space_group": "Cmcm", "property": "lattice thermal conductivity", "of": {"temperature_K": 300}, "method": {"name": "harmonic phonons by finite displacements in r²SCAN", "program": "Our DFT code for the forces and phonopy 4.13 for the interpolation, with our own scripts for the force constants and sums", "known_error": "In our tests of r²SCAN, 11 of 136 crystals with a measured structure had an imaginary mode, and in 7 crystals whose lowest mode was at 20i to 73i cm⁻¹, VASP's lay within 9 cm⁻¹ of it."}, "notes": ["Wavevectors q are in the reciprocal axes of the conventional cell. After ≡ comes the shortest equivalent one.", "The remaining notes are on the crystal's structure and ground state.", "r²SCAN puts Cu's and Ag's filled d levels too high, so such a compound's gap is typically 0.6 to 1.1 eV too narrow, and can close."], "values": {"conductivity_W_per_m_K": null}, "structure": {"cell": {"a": 3.74, "b": 14.302, "c": 10.024}, "sites": [["Cu", "4c", 0, 0.464, 0.25], ["In", "4c", 0, 0.7577, 0.25], ["Zr", "4a", 0, 0, 0], ["Se", "4c", 0, 0.0745, 0.25], ["S", "8f", 0, 0.3806, 0.0572]], "relaxed_in": "r²SCAN", "starting_structure": "a calculated one from the Open Quantum Materials Database"}, "ground_state": {"method": "r²SCAN", "program": "our DFT code", "energy_above_hull_meV_per_atom": 82, "magnetic_order": "none"}, "notes_on_the_results": {"notes": ["No conductivity was calculated, since the Boltzmann equation needs every phonon to be real.", "There are imaginary modes at 3 of the 6 wavevectors that were calculated. The lowest calculated mode is 18i cm⁻¹ at the zone-boundary point q = (1, 0, 0) ≡ (0, 1, 0). It has 29% of its kinetic energy on In, 27% on Zr, 18% on Se, 14% on S and 11% on Cu, and moves the atoms mostly along c. So the crystal would probably distort at 0 K, unless zero-point motion prevents it. Heat can make such a structure stable, which harmonic phonons can't show."]}, "run_times": {"this_property": ["Our DFT code, r²SCAN single point (12 atoms, 192 k-points): 30 s on 4 vCPUs (AMD EPYC).", "Our DFT code, r²SCAN single point, 56 runs: from 19 s (12 atoms, 192 k-points) to 64 s (24 atoms, 96 k-points) on 16 vCPUs, summing to 39 min.", "Our DFT code, r²SCAN DFPT permittivity and Born charges with their ground state (12 atoms, 144 k-points, further k-points of its own for the field's response): 96 s on 16 vCPUs (AMD EPYC).", "phonopy, phonon spectrum and thermal properties from given force constants (12 atoms): 3 s on 4 vCPUs (AMD EPYC).", "phonopy, phonon density of states from given force constants (12 atoms): 2 s on 4 vCPUs (AMD EPYC).", "Together these used 11 vCPU-hours."]}}